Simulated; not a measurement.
{"film": "amorphous InGaZnO₄ of low density (4.75 g/cm³)", "defect": "one added H", "method": "Plane-wave PAW DFT in VASP 6.6.1, with the potentials In_d, Ga_d_GW, Zn, O and H, at 450 eV, in a periodic amorphous cell of about 72 metal atoms, made self-consistent at the one k-point (¼, ¼, ¼). Each run begins with a rough one in PBEsol, which in a charged cell gives a BRMIX warning, as it starts from neutral atoms. Every run is a single point at a structure that r²SCAN relaxed in our DFT code, in a cell that a learned potential had quenched. A defect's structure is a minimum from a search about one site. It needn't be the lowest there, nor its charge the stable one. The cell has one defect for about 100 O, and a uniform background cancels any charge. Its O are matched to the perfect film's by the least movement, which also names any vacant site, and a distance from the defect is from the nearest of that site and its H. The O K edge is the absorption of X-rays by one O's 1s electron, in the dipole approximation, as the mean of three polarisations. The cell is made self-consistent, without spin, with a whole 1s electron or half of one taken from that O and from the cell, in the meta-GGA r²SCAN or LAK. With that density held, the empty levels are found at four special k-points. A line's energy is its level, plus the cost in total energy of the whole hole in the same functional, plus one constant for each method, which puts crystalline ZnO's highest peak at 537.6 eV, the median of seven published spectra, which span 1.1 eV. Lines are Gaussians, 1 eV wide at half height, and there are no vibrations or excitations of a second electron. Everything is for 528 to 548 eV. The edge is where the cross-section first reaches 0.25 Mb, the mean energy is weighted by it, and a peak is a maximum that stands out by 3% of the highest. An initial-state shift is the depth of r²SCAN's 1s level with no hole, less the mean in the perfect cell. For that, the levels of the half of the atoms that lie furthest from the defect are aligned with the perfect cell's. The O is the hydroxyl's, or at a vacancy the one within 4 Å whose level the vacancy changes most, up or down. It's compared with the O at the same site of the perfect film. A film's spectrum would be the mean over all its O. The initial-state shifts aren't corrected for the charged defect's periodic images or background. In, Ga and Zn count as bonded to O within 2.65, 2.35 and 2.5 Å, and to H within 2.45, 2.2 and 2.25, and H to O within 1.3.", "film's_making": "The film is modelled by 8 cubic, periodic and stoichiometric cells of 168 atoms, with no surface and no hydrogen of their own. A learned potential cooled each from a melt, at 10 K/ps from 1,900 to 700 K, in a swollen box that it then released, which left it less dense, with wider voids. r²SCAN relaxed the cells to zero pressure, though a cube keeps a shear stress of about 1 GPa, and aged them: it put a vacancy (neutral, and +2) or a proton at each O, or a hydride beside each metal atom, relaxed, undid that and relaxed again, and kept any form that was over 0.04 eV lower with no O–O or metal–metal bond. A wider search can still find lower ones. A sputtered or ALD film isn't made so, and its structure may differ.", "known_errors": "At three sites in r²SCAN with a whole hole, a 3×3×3 mesh in place of the four k-points changed the cross-section by 1% on average, and moved the edge and peaks by at most 0.1 eV, though a faint peak can come or go. No larger cell was tried, and no second code has repeated a spectrum.", "lab_check": "Six measured peaks of crystalline β-Ga₂O₃, In₂O₃ and Mg(OH)₂ were compared with our nearest ones. On the scale that we had fixed beforehand, from the highest peaks of ZnO and MgO, r²SCAN's with a whole hole were 1.0 eV off on average, or 30% of the peaks' spacing, which misses our bar of 15%. That matched different peaks of MgO, so after seeing the spectra we set the scale here on ZnO alone. On it the miss is 0.5 eV (15%) with a whole hole in either functional, which is no fresh test. Half a hole does as well on the oxides, but gives no separate first peak in the hydroxide. The heights weren't checked, and we found no measured spectrum of a film like these or of a defect.", "series": "O K edges: added H atoms in amorphous InGaZnO₄ of low density (4.75 g/cm³)", "cell": {"name": "cell 6, site 164", "atoms_with_no_defect": "In24 Ga24 Zn24 O96", "side_Å": 13.84, "film's_density_g/cm³": 4.75}, "charge": "+1", "hydrogen_is": "a hydroxyl", "atoms_within_4_Å_of_the_defect_or_described_below,_by_their_numbers_in_this_cell,_xyz_in_Å": "H 168: 0.00 0.00 0.00; O 164: 0.16 0.73 0.63; O 112: -0.07 -1.99 -0.11; O 161: -0.70 -0.27 -2.25; In 16: -1.78 1.63 1.34; In 17: 0.65 0.04 2.70; Ga 39: 1.74 -2.15 0.54; In 20: 1.28 2.55 -0.07; Ga 46: -0.69 -2.10 -1.91; Zn 56: 0.90 0.56 -2.82; O 103: -3.12 0.59 0.19; O 138: 0.49 2.37 -2.07; O 157: -1.04 -1.31 2.75; O 118: 2.95 -1.31 -0.59; In 13: -1.40 -2.72 1.31; O 114: 1.95 -1.59 2.25; O 144: -0.76 3.28 0.33; O 122: 2.93 1.63 -1.06; O 155: 2.77 1.04 1.97; O 125: -0.77 1.58 3.14; Ga 42: -2.16 0.63 -3.13; O 116: -2.46 -2.51 -1.81", "about_this_form": ["A wider search in r²SCAN has since found a lower form at this site and charge."], "O": "atom 164", "is": "a hydroxyl's O", "neighbours_(and_how_many_O_each_metal_has)": "In at 2.24 Å (6 O), In at 2.25 Å (6 O), In at 2.25 Å (5 O); H at 0.977 Å", "from_the_defect_Å": 0.98, "in_the_perfect_film": "In at 2.08 Å (5 O), In at 2.09 Å (6 O), In at 2.12 Å (5 O)", "moved_from_there_Å": 0.15, "initial-state_shift_in_r²SCAN_eV": 1.18, "of_which_the_change_from_the_perfect_film_eV": 1.68, "absorption_in_the_perfect_film": {"cross-section_in_Mb_at_every_0.5_eV_from_528_eV": {"r²SCAN, whole hole": "0.00 0.00 0.00 0.01 0.04 0.11 0.23 0.43 0.71 0.83 0.82 0.75 0.60 0.50 0.53 0.60 0.65 0.68 0.74 0.89 0.94 0.80 0.66 0.56 0.55 0.56 0.48 0.38 0.31 0.27 0.25 0.25 0.25 0.27 0.30 0.29 0.28 0.31 0.34 0.38 0.42", "r²SCAN, half a hole": "0.00 0.00 0.00 0.03 0.08 0.16 0.29 0.48 0.65 0.78 0.89 0.84 0.69 0.59 0.58 0.66 0.72 0.72 0.85 1.08 1.11 1.06 0.89 0.74 0.72 0.71 0.62 0.49 0.41 0.36 0.34 0.32 0.32 0.34 0.32 0.30 0.31 0.34 0.37 0.42 0.45", "LAK, whole hole": "0.00 0.00 0.00 0.01 0.05 0.12 0.23 0.43 0.69 0.80 0.81 0.75 0.59 0.50 0.54 0.61 0.64 0.65 0.71 0.86 0.90 0.77 0.65 0.56 0.57 0.55 0.44 0.35 0.30 0.26 0.25 0.25 0.26 0.28 0.30 0.28 0.28 0.31 0.34 0.38 0.41"}, "peaks_in_eV_(and_Mb)": {"r²SCAN, whole hole": "532.5 (0.84), 537.8 (0.95)", "r²SCAN, half a hole": "533.1 (0.89), 537.8 (1.12)", "LAK, whole hole": "532.9 (0.81), 537.8 (0.91)"}, "edge_eV": {"r²SCAN, whole hole": 531.06, "r²SCAN, half a hole": 530.88, "LAK, whole hole": 531.05}, "mean_energy_eV": {"r²SCAN, whole hole": 538.04, "r²SCAN, half a hole": 538.19, "LAK, whole hole": 538.04}}, "absorption_with_the_defect": {"cross-section_in_Mb_at_every_0.5_eV_from_528_eV": {"r²SCAN, whole hole": "0.00 0.00 0.00 0.00 0.00 0.00 0.00 0.00 0.00 0.02 0.10 0.26 0.49 0.73 0.81 0.89 0.98 0.91 0.88 1.04 1.22 1.35 1.33 1.20 1.04 0.76 0.56 0.47 0.38 0.32 0.28 0.26 0.23 0.21 0.20 0.24 0.29 0.32 0.32 0.31 0.29", "r²SCAN, half a hole": "0.00 0.00 0.00 0.00 0.00 0.00 0.00 0.00 0.02 0.07 0.15 0.27 0.45 0.59 0.70 0.76 0.71 0.60 0.57 0.62 0.77 1.00 1.36 1.84 1.97 1.55 1.09 0.75 0.56 0.46 0.40 0.35 0.30 0.26 0.28 0.32 0.35 0.37 0.35 0.33 0.32", "LAK, whole hole": "0.00 0.00 0.00 0.00 0.00 0.00 0.00 0.00 0.00 0.02 0.09 0.22 0.44 0.69 0.84 0.96 1.05 0.97 0.95 1.06 1.15 1.21 1.19 1.11 1.01 0.79 0.58 0.47 0.38 0.32 0.28 0.26 0.24 0.21 0.21 0.24 0.29 0.31 0.31 0.31 0.29"}, "peaks_in_eV_(and_Mb)": {"r²SCAN, whole hole": "536.0 (0.98), 538.7 (1.36)", "r²SCAN, half a hole": "535.5 (0.76), 539.8 (2.00)", "LAK, whole hole": "535.9 (1.05), 538.6 (1.21)"}, "edge_eV": {"r²SCAN, whole hole": 533.49, "r²SCAN, half a hole": 533.42, "LAK, whole hole": 533.57}, "mean_energy_eV": {"r²SCAN, whole hole": 539.05, "r²SCAN, half a hole": 539.71, "LAK, whole hole": 539.05}}, "change_from_the_perfect_film_eV": {"edge": {"r²SCAN, whole hole": 2.42, "r²SCAN, half a hole": 2.54, "LAK, whole hole": 2.52}, "mean energy": {"r²SCAN, whole hole": 1.01, "r²SCAN, half a hole": 1.52, "LAK, whole hole": 1.01}}, "run_times": ["r²SCAN ground state, with core levels and field gradients, in VASP, 2 runs (168 to 169 atoms): 636 to 1,453 s each on 16 vCPUs (Intel Xeon).", "r²SCAN single point with a core hole, and its absorption at that density, in VASP, 2 runs (168 to 169 atoms): 2,070 to 2,115 s each on 16 vCPUs (AMD EPYC, Intel Xeon).", "r²SCAN single point with half a core hole, and its absorption at that density, in VASP, 2 runs (168 to 169 atoms): 2,378 to 2,806 s each on 16 vCPUs (AMD EPYC, Intel Xeon).", "LAK single point with a core hole, and its absorption at that density, in VASP, 2 runs (168 to 169 atoms): 2,959 to 5,436 s each on 16 vCPUs (AMD EPYC, Intel Xeon).", "LAK ground state, with core levels and field gradients, in VASP, 2 runs (168 to 169 atoms): 980 to 1,205 s each on 16 vCPUs (AMD EPYC)."]}